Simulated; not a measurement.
{"material": "amorphous SiO₂/largely crystalline HfO₂ with an oxide layer of 50% Ca and 50% Sr", "family": "dipole layers between amorphous silica and largely crystalline hafnia", "design": {"dopant": "Sr", "codopant": "Ca", "share": 50}, "added_cations_1e14_per_cm2": {"Ca": 3.63, "Sr": 3.63}, "method": "Learned potentials made this structure. NEP89 quenched the two films, and PET-MAD relaxed them, and then, with every mass set to 25 u, melted the middle of the stack at 5000 K, held it at 3200 K for 4.5 ps, cooled it to 1400 K in 9 ps and then to 100 K, and relaxed it. r²SCAN at 500 eV (PAW, Γ point, dipole correction) then relaxed it for up to 12 steps, towards 0.12 eV/Å. Atoms tagged 0 stayed where the potentials put them, and those tagged 2 moved as one body. The undoped stacks' and crystalline oxides' values were calculated beforehand in the DFT code, with the same PAW files. A threshold shift is the vacuum step of a blank, which is the same stack with a layer of HfO₂, less this stack's.", "check_against_measurements": "This method missed its check: for six elements, differences between mean shifts were 0.32 V off, where 0.25 was allowed and predicting no change gives 0.44. That supports a large change's direction, and not its size. The other quantities are unchecked. No measured shift was compared for Ca. Measured with Sr alone, in other stacks: the most negative of five caps of unknown dose (Kirsch et al., Applied Physics Letters, 2008), whose shifts were 0.25 to 0.6 V in size (Sivasubramani et al., VLSI Symposium 2007).", "limits": "There is no silicon channel, gate metal or fixed charge, and the layer was put at the interface by hand. The potentials have no explicit long-range electrostatics. PET-MAD's energies favour large dipoles more than r²SCAN's do, so it probably exaggerates differences between layers. The slab's free faces can set its gap. The melt's height is fixed by an assumed volume for each oxide, which the added thickness mostly repeats.", "note": "This is one small glass. Its step scatters from glass to glass by 0.6 to 1.2 V, depending on the layer, so only the mean of many is a prediction. A state's shares are as the DFT code divides it among the atoms, and another division would give other shares.", "zero_of_the_shifts": "The blank only adds HfO₂ to HfO₂, which should shift nothing, yet its vacuum step lies 0.26 ± 0.05 V from that of the stack with no layer, for an unknown cause. So the zero of these shifts is unsure by about that much, and those from the blank were mostly more negative than the measured ones.", "threshold_shift_of_all_cells_V": {"mean": -1.178, "standard_error": 0.075, "cells": 127, "mean_from_the_stack_with_no_layer": -0.917}, "r2SCAN": {"vacuum_step_hafnia_less_silica_eV": -0.354, "slab_gap_eV": 4.43, "highest_filled_state_shares": {"O": 0.95, "Si": 0.0, "Hf": 0.04, "Ca": 0.0, "Sr": 0.0}, "lowest_empty_state_shares": {"O": 0.66, "Si": 0.14, "Hf": 0.04, "Ca": 0.07, "Sr": 0.1}, "threshold_shift_V": -1.012, "largest_force_left_eV_per_angstrom": 0.103, "dopants": {"Ca": {"effective_coordination_number": 4.98, "oxygen_bond_angstrom": 2.332, "share_of_its_oxygens_on_Si": 0.67, "share_of_its_oxygens_on_Hf": 0.5}, "Sr": {"effective_coordination_number": 4.93, "oxygen_bond_angstrom": 2.497, "share_of_its_oxygens_on_Si": 0.67, "share_of_its_oxygens_on_Hf": 0.56}}, "Si_O_Si_bridges": 41, "oxygens_on_one_Si": 15, "O_O_bonds": 0}, "structure_from_the_learned_potentials": {"cell_angstrom": [10.5, 10.5, 29.0], "elements": "O O O O O Si Si O Si Si Si Si O O O O O O Si O O O Si O Si Si O Si Si O O O O O O Si O O O O Si O O O O Si Si Si O O O Si Si Si O O O O O O O Si O O O Si O O Si Si O O Hf O O O Hf Hf O O O O Hf O O Hf O O Hf O Hf O O O Hf O O O O O Hf Hf O O O O O O O Hf O O O O O O O Hf Hf Hf Hf O O O O O Hf O O Hf Hf O O Hf Hf O O Hf Hf O Hf Hf O O O Ca O Sr O O O Ca O O Sr Sr O Sr Ca Ca", "tags": "0001110111010010110000111011001110100011000101001010110000100111100011111221121121211121112222111222211222222112111211222111222222121121121112211111111111111111", "positions_angstrom": [[0.65, 7.372, 8.868], [7.923, 1.244, 9.097], [8.606, 9.774, 6.084], [2.651, 3.119, 13.05], [2.106, 2.788, 10.47], [8.061, 6.474, 10.166], [7.054, 9.508, 6.527], [6.942, 6.106, 11.25], [8.047, 2.843, 9.447], [6.405, 4.509, 11.546], [3.577, 5.791, 7.459], [4.563, 7.978, 12.386], [9.646, 9.429, 8.392], [1.666, 3.479, 5.532], [8.781, 7.928, 10.337], [0.365, 2.667, 7.63], [0.284, 4.018, 12.237], [3.789, 7.173, 11.11], [6.63, 6.561, 7.262], [2.725, 1.775, 7.154], [2.504, 6.864, 6.86], [7.392, 6.573, 8.707], [2.307, 8.31, 14.624], [0.907, 1.04, 11.862], [8.338, 5.105, 16.369], [6.426, 0.661, 8.834], [5.759, 0.704, 10.282], [9.359, 4.139, 11.452], [10.016, 9.482, 6.824], [9.395, 3.806, 5.76], [9.356, 2.826, 10.434], [9.315, 5.427, 10.41], [5.262, 9.289, 11.764], [0.58, 0.2, 6.641], [6.075, 2.2, 15.304], [1.262, 1.297, 7.644], [8.175, 3.65, 8.072], [7.003, 2.709, 5.833], [6.832, 3.426, 10.31], [4.913, 4.806, 10.617], [0.353, 3.848, 6.484], [1.536, 0.612, 9.072], [5.041, 6.431, 7.551], [4.882, 1.158, 12.87], [3.737, 4.37, 6.713], [10.147, 9.791, 15.014], [5.783, 1.675, 6.142], [3.136, 2.977, 6.148], [8.043, 4.161, 12.347], [4.432, 2.27, 5.415], [10.195, 0.868, 15.532], [7.929, 3.869, 6.486], [3.601, 5.627, 10.419], [1.901, 1.15, 10.602], [6.676, 9.743, 8.1], [6.801, 7.912, 6.357], [5.627, 1.62, 7.777], [6.175, 0.134, 5.701], [5.557, 7.266, 13.37], [0.434, 5.36, 7.1], [0.163, 8.031, 6.407], [10.167, 8.456, 9.585], [0.44, 9.064, 10.82], [5.591, 4.136, 12.928], [3.265, 8.59, 13.273], [0.928, 6.899, 7.313], [2.892, 5.455, 8.891], [7.207, 5.324, 6.375], [4.761, 0.319, 11.51], [1.855, 3.7, 11.797], [2.317, 5.223, 11.379], [9.278, 9.72, 13.645], [10.226, 2.037, 17.182], [1.47, 0.025, 21.572], [10.214, 8.13, 23.582], [6.88, 3.947, 19.074], [8.519, 5.062, 19.493], [3.217, 1.442, 22.055], [10.237, 4.028, 19.064], [9.239, 5.759, 15.241], [6.718, 0.072, 23.527], [2.908, 4.081, 18.934], [10.215, 6.69, 22.058], [4.867, 3.513, 17.702], [6.5, 8.052, 16.206], [6.68, 2.76, 17.127], [4.966, 7.805, 21.768], [10.242, 10.32, 18.202], [3.023, 2.905, 16.914], [7.922, 8.954, 18.842], [4.966, 9.278, 23.157], [8.477, 5.276, 21.572], [3.216, 0.072, 23.528], [8.463, 7.802, 21.77], [3.156, 7.603, 18.162], [3.285, 1.065, 19.911], [10.194, 1.351, 20.038], [6.712, 8.131, 23.585], [4.966, 2.556, 21.765], [6.718, 5.321, 23.527], [4.966, 4.028, 23.156], [1.329, 5.207, 19.427], [6.717, 6.413, 19.875], [10.219, 5.321, 23.532], [3.216, 5.323, 23.53], [3.217, 8.132, 23.583], [8.477, 0.025, 21.572], [1.469, 5.275, 21.573], [10.218, 0.07, 23.53], [6.601, 7.658, 18.129], [1.497, 7.012, 14.141], [8.467, 2.554, 21.77], [3.176, 6.511, 19.895], [2.001, 9.025, 18.822], [1.316, 9.623, 14.661], [1.466, 7.803, 21.772], [9.702, 8.595, 15.95], [1.384, 0.328, 19.391], [3.215, 6.693, 22.057], [6.714, 6.692, 22.058], [1.467, 9.278, 23.158], [8.231, 1.476, 17.777], [1.068, 3.261, 16.155], [3.587, 4.171, 15.397], [4.971, 0.029, 21.572], [10.218, 2.881, 23.579], [8.467, 9.276, 23.157], [6.715, 2.882, 23.581], [1.469, 2.553, 21.768], [1.469, 4.027, 23.157], [8.543, 0.28, 19.348], [3.219, 2.881, 23.582], [8.363, 6.164, 17.716], [4.925, 4.862, 19.239], [6.716, 1.444, 22.056], [10.158, 6.51, 19.935], [5.429, 1.014, 17.644], [8.47, 4.027, 23.157], [5.014, 0.225, 19.372], [6.723, 1.057, 19.993], [4.588, 2.85, 14.075], [10.218, 1.44, 22.056], [4.968, 5.278, 21.571], [1.636, 1.641, 17.917], [3.397, 1.545, 15.444], [10.134, 8.039, 18.054], [6.787, 4.771, 16.127], [9.245, 0.266, 11.504], [3.206, 8.132, 15.975], [1.517, 6.382, 17.715], [3.264, 0.34, 10.928], [1.513, 7.433, 11.894], [8.833, 3.618, 16.828], [4.866, 6.323, 17.865], [5.19, 10.302, 15.617], [8.02, 7.63, 14.282], [4.912, 8.842, 18.627], [4.979, 6.108, 15.362], [1.526, 1.458, 14.132], [0.955, 5.384, 15.545]]}, "structure_after_r2SCAN": {"cell_angstrom": [10.5, 10.5, 29.0], "elements": "O O O O O Si Si O Si Si Si Si O O O O O O Si O O O Si O Si Si O Si Si O O O O O O Si O O O O Si O O O O Si Si Si O O O Si Si Si O O O O O O O Si O O O Si O O Si Si O O Hf O O O Hf Hf O O O O Hf O O Hf O O Hf O Hf O O O Hf O O O O O Hf Hf O O O O O O O Hf O O O O O O O Hf Hf Hf Hf O O O O O Hf O O Hf Hf O O Hf Hf O O Hf Hf O Hf Hf O O O Ca O Sr O O O Ca O O Sr Sr O Sr Ca Ca", "tags": "0001110111010010110000111011001110100011000101001010110000100111100011111221121121211121112222111222211222222112111211222111222222121121121112211111111111111111", "positions_angstrom": [[0.65, 7.372, 8.868], [7.923, 1.244, 9.097], [8.606, 9.774, 6.084], [2.621, 2.972, 13.007], [2.069, 2.749, 10.434], [8.061, 6.468, 10.166], [7.054, 9.508, 6.527], [6.946, 6.066, 11.24], [8.061, 2.835, 9.441], [6.401, 4.455, 11.532], [3.577, 5.791, 7.459], [4.513, 7.913, 12.22], [9.646, 9.429, 8.392], [1.666, 3.479, 5.532], [8.769, 7.926, 10.326], [0.365, 2.667, 7.63], [0.289, 4.014, 12.243], [3.755, 7.105, 10.967], [6.63, 6.561, 7.262], [2.725, 1.775, 7.154], [2.504, 6.864, 6.86], [7.392, 6.573, 8.707], [2.249, 8.095, 14.422], [0.82, 1.032, 11.831], [8.237, 4.716, 16.021], [6.426, 0.661, 8.834], [5.709, 0.721, 10.238], [9.37, 4.135, 11.451], [10.016, 9.482, 6.824], [9.395, 3.806, 5.76], [9.376, 2.853, 10.405], [9.342, 5.454, 10.439], [5.202, 9.189, 11.534], [0.58, 0.2, 6.641], [6.125, 1.833, 15.035], [1.262, 1.297, 7.644], [8.175, 3.65, 8.072], [7.003, 2.709, 5.833], [6.838, 3.377, 10.307], [4.943, 4.756, 10.571], [0.353, 3.848, 6.484], [1.536, 0.612, 9.072], [5.041, 6.431, 7.551], [4.902, 0.979, 12.783], [3.737, 4.37, 6.713], [10.075, 9.546, 14.864], [5.783, 1.675, 6.142], [3.136, 2.977, 6.148], [8.042, 4.144, 12.331], [4.432, 2.27, 5.415], [10.128, 0.576, 15.451], [7.929, 3.869, 6.486], [3.612, 5.545, 10.388], [1.846, 1.121, 10.602], [6.676, 9.743, 8.1], [6.801, 7.912, 6.357], [5.627, 1.62, 7.777], [6.175, 0.134, 5.701], [5.527, 7.242, 13.205], [0.434, 5.36, 7.1], [0.163, 8.031, 6.407], [10.155, 8.46, 9.58], [0.433, 9.07, 10.802], [5.561, 4.051, 12.886], [3.211, 8.493, 13.101], [0.928, 6.899, 7.313], [2.892, 5.455, 8.891], [7.207, 5.324, 6.375], [4.708, 0.223, 11.405], [1.845, 3.623, 11.785], [2.369, 5.124, 11.379], [9.19, 9.521, 13.499], [10.188, 1.852, 17.105], [1.44, -0.466, 21.211], [10.184, 7.639, 23.221], [6.888, 3.47, 18.775], [8.491, 4.605, 19.136], [3.187, 0.95, 21.694], [10.236, 3.558, 18.633], [9.19, 5.388, 14.942], [6.688, -0.419, 23.165], [2.862, 3.613, 18.641], [10.185, 6.199, 21.697], [4.867, 2.948, 17.52], [6.486, 7.639, 15.901], [6.686, 2.271, 16.89], [4.935, 7.314, 21.407], [10.225, 9.621, 18.102], [2.968, 2.552, 16.751], [7.842, 8.462, 18.553], [4.936, 8.787, 22.796], [8.447, 4.785, 21.211], [3.186, -0.419, 23.167], [8.433, 7.311, 21.409], [3.164, 7.165, 17.826], [3.288, 0.612, 19.543], [10.174, 0.965, 19.641], [6.682, 7.64, 23.224], [4.936, 2.065, 21.404], [6.688, 4.83, 23.166], [4.936, 3.536, 22.794], [1.327, 4.8, 19.072], [6.671, 5.901, 19.533], [10.189, 4.83, 23.171], [3.186, 4.832, 23.169], [3.187, 7.641, 23.221], [8.447, -0.466, 21.211], [1.438, 4.784, 21.212], [10.188, -0.421, 23.169], [6.556, 7.194, 17.798], [1.47, 6.8, 13.884], [8.436, 2.062, 21.409], [3.133, 6.027, 19.55], [2.082, 8.575, 18.539], [1.251, 9.39, 14.501], [1.436, 7.312, 21.41], [9.653, 8.259, 15.685], [1.367, -0.156, 19.062], [3.185, 6.201, 21.696], [6.684, 6.201, 21.697], [1.436, 8.786, 22.796], [8.285, 1.057, 17.535], [1.032, 2.951, 15.938], [3.576, 3.888, 15.317], [4.941, -0.462, 21.21], [10.188, 2.39, 23.218], [8.437, 8.785, 22.796], [6.684, 2.391, 23.22], [1.439, 2.062, 21.407], [1.439, 3.536, 22.796], [8.529, -0.236, 19.04], [3.188, 2.39, 23.22], [8.311, 5.732, 17.397], [4.941, 4.416, 18.946], [6.685, 0.952, 21.695], [10.126, 6.004, 19.582], [5.55, 0.457, 17.285], [8.44, 3.536, 22.795], [5.001, -0.258, 19.018], [6.69, 0.586, 19.651], [4.596, 2.624, 14.002], [10.188, 0.949, 21.694], [4.937, 4.786, 21.21], [1.583, 1.18, 17.592], [3.424, 1.258, 15.23], [10.074, 7.494, 17.712], [6.682, 4.405, 15.823], [9.159, 0.225, 11.513], [3.186, 7.831, 15.723], [1.5, 5.947, 17.364], [3.192, 0.286, 10.91], [1.472, 7.314, 11.694], [8.726, 3.235, 16.496], [4.839, 5.836, 17.537], [5.196, 9.928, 15.193], [8.031, 7.339, 14.018], [4.892, 8.347, 18.337], [4.948, 5.822, 15.013], [1.437, 1.276, 14.104], [0.937, 5.024, 15.166]]}, "run_times": ["melt and quench of 2 cells with the learned potential PET-MAD, 64 runs (160 atoms): 1,929 to 5,325 s each on 4 vCPUs (AMD EPYC, Intel Xeon).", "r²SCAN relaxation, 127 runs (160 atoms): 106 to 887 s each on 16 vCPUs (AMD EPYC, Intel Xeon).", "HSE06 single point, 4 runs (160 atoms): 398 to 723 s each on 16 vCPUs (AMD EPYC, Intel Xeon)."]}